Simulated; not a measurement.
{"formula": "Ba2Sr(AsO4)2", "space_group": "R-3m", "property": "lattice thermal conductivity", "of": {"temperature_K": 300}, "method": {"name": "harmonic phonons by finite displacements in r²SCAN", "program": "Our DFT code for the forces and phonopy 4.13 for the interpolation, with our own scripts for the force constants and sums", "known_error": "In our tests of r²SCAN, 11 of 136 crystals with a measured structure had an imaginary mode, and in 7 crystals whose lowest mode was at 20i to 73i cm⁻¹, VASP's lay within 9 cm⁻¹ of it."}, "notes": ["Wavevectors q are in the reciprocal axes of the conventional cell.", "The remaining notes are on the crystal's structure and ground state.", "The gap in r²SCAN is typically 20 to 30% too narrow, by our tests."], "caution": "Some of these results are doubtful; see the notes after them.", "structure": {"cell": {"a": 5.726, "c": 21.01}, "sites": [["Ba", "6c", 0, 0, 0.2045], ["Sr", "3a", 0, 0, 0], ["As", "6c", 0, 0, 0.4037], ["O", "6c", 0, 0, 0.324], ["O", "18h", 0.1615, 0.8385, 0.5695]], "relaxed_in": "r²SCAN", "starting_structure": "a calculated one, made by putting other elements into a structure from the Materials Project or the Crystallography Open Database and relaxing it with the learned potential PET-OMat"}, "values": {"conductivity_W_per_m_K": null}, "ground_state": {"method": "r²SCAN", "program": "our DFT code", "energy_above_hull_meV_per_atom": 9, "magnetic_order": "none"}, "notes_on_the_results": {"notes": ["No conductivity was calculated, since the Boltzmann equation needs every phonon to be real.", "There are imaginary modes at 3 of the 4 wavevectors that were calculated. The lowest calculated mode is 56i cm⁻¹ at q = (0, 0, 3/2). It has 56% of its kinetic energy on O and 41% on Sr, and moves the atoms mostly perpendicular to c. O moves furthest. So the crystal would distort at 0 K, unless zero-point motion prevents it. Heat can make such a structure stable, which harmonic phonons can't show."]}, "run_times": {"this_property": ["Our DFT code, r²SCAN single point, 13 runs (13 atoms, 4×4×4 k-mesh): 10 to 19 s each on 4 vCPUs (AMD EPYC), summing to 3.5 min.", "Our DFT code, r²SCAN single point, 32 runs (26 atoms, 32 k-points): 6 to 15 s each on 16 vCPUs (AMD EPYC), summing to 5.8 min.", "Our DFT code, r²SCAN DFPT permittivity and Born charges with their ground state (13 atoms, 4×4×4 k-mesh, further k-points of its own for the field's response): 6 s on 16 vCPUs (AMD EPYC).", "phonopy, phonon spectrum and thermal properties from given force constants (13 atoms): 4 s on 4 vCPUs (AMD EPYC).", "phonopy, phonon density of states from given force constants (13 atoms): 3 s on 4 vCPUs (AMD EPYC).", "Together these used 1.8 vCPU-hours."]}}